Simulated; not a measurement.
{"formula": "LaRhGe2", "space_group": "Cmcm", "property": "plasma frequency and Fermi velocity", "method": {"name": "r²SCAN", "program": "The DFT code and BoltzTraP2 26.3.1", "known_error": "In our tests on 28 metals, its plasma frequencies missed the measured ones by 13% in the median and were mostly too high, most of all in the magnets Fe and FeSn, at 1.7 and 2.6 times the measured."}, "notes": ["BoltzTraP2 interpolated the bands from 1454 irreducible k-points. The sums over the Fermi surface are at 300 K, without spin–orbit coupling. The plasma frequency is Drude's, unscreened. All electrons are taken to have one mean free path λ, which isn't calculated. Correlations that make electrons heavier are left out."], "caution": "The crystal's structure or ground state is in some doubt; see the notes after the results.", "structure": {"cell": {"a": 4.396, "b": 17.308, "c": 4.348}, "sites": [["La", "4c", 0, 0.1085, 0.25], ["Rh", "4c", 0, 0.3193, 0.25], ["Ge", "4c", 0, 0.4588, 0.25], ["Ge", "4c", 0, 0.7501, 0.25]], "relaxed_in": "r²SCAN", "starting_structure": "a calculated one from the Materials Project"}, "values": {"plasma_frequency_eV": 4.59, "rms_fermi_velocity_1e5_m_per_s": 6.21, "resistivity_times_mean_free_path_1e-16_ohm_m2": 15.1, "lowest_plasma_frequency_eV": 2.52, "highest_plasma_frequency_eV": 5.63, "resistivity_times_mean_free_path_along_best_axis_1e-16_ohm_m2": 10.1, "resistivity_times_mean_free_path_along_worst_axis_1e-16_ohm_m2": 45.5}, "ground_state": {"method": "r²SCAN", "program": "dft", "energy_above_hull_meV_per_atom": 0, "magnetic_order": "none"}, "notes_on_the_results": {"notes": ["The plasma frequency is 5.63 eV along c, 5.02 along a and 2.52 along b, with a root mean square of 4.59.", "The resistivity times λ is 10.1 × 10⁻¹⁶ Ω m² along c, 12.7 along a and 45.5 along b, with a harmonic mean of 15.1.", "The remaining notes are on the crystal's structure and ground state.", "Learned potentials relaxed some other structures of this formula and put them higher, and DFT didn't calculate them, so one may still be lower."]}, "run_times": {"this_property": ["r²SCAN single point with band energies (8 atoms, 270 k-points, bands at 88 k-points): 11 s on 4 vCPUs (AMD EPYC).", "r²SCAN single point with band energies, 6 runs (8 atoms, 270 k-points): from 9 s (bands at 216 k-points) to 28 s (bands at 1,454 k-points) on 16 vCPUs, summing to 1.9 min.", "BoltzTraP2, band interpolation and Boltzmann transport, 4 runs (8 atoms): from 5 s (5 bands, 88 irreducible k-points) to 11 s (6 bands, 1,454 irreducible k-points) on 4 vCPUs (AMD EPYC), summing to 29 s.", "Together these used 33 vCPU-minutes."]}}